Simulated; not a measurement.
{"formula": "CaFe2NpO6", "space_group": "P1", "property": "magnetic ground state among collinear orders", "method": {"name": "r²SCAN+U (U = 2.5 eV on Fe and 1 eV on Np)", "program": "dft", "known_error": "On oxides and halides with a U in our tests, it told rightly whether a magnet has a net moment or is an antiferromagnet in 158 of 184, missed measured ordered moments by 0.3 μB on average, and gave an order to 10 of 11 that really have none."}, "notes": ["The moments are spins alone, and a site's is that within a sphere whose radius is about 0.4 of its atom's shortest bond.", "A label such as Fe1 counts that element's sites, in the structure's order.", "The values with spin–orbit coupling rest on a further run, with no atom moved and the spins started along c. All the others leave it out. A small change in an actinide's spin doesn't show that the coupling matters little.", "The moments on neptunium are the spins alone, without the orbital moment, which opposes the spin and is usually as large or larger. The real moments on neptunium, and their order, may be quite different, or they may vanish.", "In our tests on oxides, the gap in r²SCAN with a U missed measured ones by 0.5 eV on average, and was about as often too wide as too narrow.", "With spin–orbit coupling a gap in r²SCAN+U is usually too narrow, so it needn't be nearer the real one than the gap without."], "caution": "Some of these results are doubtful; see the notes after them.", "structure": {"cell": {"a": 5.413, "b": 5.488, "c": 5.756, "alpha": 90.53, "beta": 116.39, "gamma": 119.47}, "sites": [["Ca", "1a", 0, 0, 0], ["Fe", "1a", 0.5665, 0.2755, 0.8502], ["Fe", "1a", 0.5998, 0.8217, 0.3825], ["Np", "1a", 0.9832, 0.4906, 0.4667], ["O", "1a", 0.0967, 0.2094, 0.6638], ["O", "1a", 0.1194, 0.4367, 0.2049], ["O", "1a", 0.4681, 0.8854, 0.661], ["O", "1a", 0.5232, 0.1044, 0.1712], ["O", "1a", 0.7778, 0.6874, 0.2092], ["O", "1a", 0.7949, 0.5562, 0.6864]], "relaxed_in": "r²SCAN+U (U = 2.5 eV on Fe and 1 eV on Np)", "starting_structure": "a calculated one from the Alexandria database"}, "values": {"magnetic_order": "ferrimagnetic", "kind_of_order_is_decided_in_this_method": true, "net_moment_μB_per_formula_unit": 1.0, "magnetisation_T": 0.091, "site_moments_μB": {"Fe1": 3.35, "Fe2": -3.43, "Np": 1.18, "O1": -0.07, "O2": -0.09, "O3": -0.07, "O4": -0.07, "O5": -0.08, "O6": -0.05}, "with_spin_orbit": {"sizes_of_spin_moments_μB": {"Fe": 3.39, "Np": 1.09}, "net_spin_moment_μB_per_formula_unit": 0.94}, "without_it_on_the_same_k_points": {"sizes_of_spin_moments_μB": {"Fe": 3.39, "Np": 1.18}, "net_spin_moment_μB_per_formula_unit": 1.0}, "list_of_orders": [{"order": "the ground state's order (spins opposed in none of the Fe1–Np pairs at 3.06 Å, all of the Fe2–Np pairs at 3.12 Å, all at 3.19 Å, all at 3.27 Å, all of the Fe1–Fe2 pairs at 3.94 Å, all at 3.98 Å and all at 4.16 Å)", "energy_meV_per_magnetic_atom": -25}, {"order": "spins opposed in all of the Fe1–Np pairs at 3.06 Å, all of the Fe2–Np pairs at 3.12 Å, none at 3.19 Å, none at 3.27 Å, all of the Fe1–Fe2 pairs at 3.94 Å, none at 3.98 Å and all at 4.16 Å", "energy_meV_per_magnetic_atom": -23}, {"order": "spins opposed in none of the Fe1–Np pairs at 3.06 Å, all of the Fe2–Np pairs at 3.12 Å, none at 3.19 Å, none at 3.27 Å, all of the Fe1–Fe2 pairs at 3.94 Å, all at 3.98 Å and none at 4.16 Å", "energy_meV_per_magnetic_atom": -21}, {"order": "parallel spins", "energy_meV_per_magnetic_atom": 0}, {"order": "Fe opposed to Np (spins opposed in all of the Fe1–Np pairs at 3.06 Å, all of the Fe2–Np pairs at 3.12 Å, all at 3.19 Å, all at 3.27 Å, none of the Fe1–Fe2 pairs at 3.94 Å, none at 3.98 Å and none at 4.16 Å)", "energy_meV_per_magnetic_atom": 0.4}]}, "ground_state": {"method": "r²SCAN+U", "program": "dft", "energy_above_hull_meV_per_atom": 178}, "notes_on_the_results": {"notes": ["By their coarse meshes of k-points, the list's energies can be several meV off.", "Spins are parallel out to 3.04 Å, and opposed in all of the Fe2–Np pairs at 3.10 Å and in all at 3.19 Å. The pairs that O bridges at over 140° are Fe–O–Fe at 3.96 Å (141°), all opposed.", "This is the lowest state found from 33 collinear starts. The list's distances and energies, per Fe or Np atom, are from rougher runs with fewer k-points, on the structure relaxed from parallel spins. With the two compared states relaxed and with the full k-points, this state lies 28 meV per Fe or Np atom below parallel spins. The list leaves out further states, from −20 up.", "The electrons with a U may settle in several states, and this is the lowest that a search found in this cell."]}}